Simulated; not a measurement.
{"formula": "Li2FeI4", "space_group": "P-42m", "property": "band gap", "method": {"name": "HSE06, without phonons or spin–orbit coupling, but for the values that name the coupling", "program": "dft", "known_error": "In our tests on 44 magnetic insulators of 3d metals, HSE06 missed the measured gap, mostly an edge of absorption, by 0.7 eV on average, and was usually too wide."}, "notes": ["Whether the gap is direct is judged in the zone of the magnetic cell, which is twice as large as the crystal's primitive cell and folds its bands.", "Excitations within a partly filled d shell can absorb light far below this gap.", "That is with the moments along c, and is only an estimate, since a magnet's band edges may be other states in the two methods.", "The remaining notes are on the crystal's structure and ground state.", "r²SCAN+U+rVV10 can choose the wrong magnetic order, or give one to a crystal that really has none."], "values": {"band_gap_eV": 3.37, "gap_type": "indirect", "least_direct_gap_eV": 3.43, "band_gap_with_spin_orbit_eV": 3.21, "sizes_of_the_largest_moments_within_atomic_spheres_μB": {"Fe": 3.61}}, "structure": {"cell": {"a": 6.256, "c": 6.164}, "sites": [["Li", "2e", 0.5, 0, 0], ["Fe", "1b", 0.5, 0.5, 0.5], ["I", "4n", 0.2476, 0.2476, 0.2621]], "relaxed_in": "r²SCAN+U+rVV10 (U = 2.5 eV on Fe)", "starting_structure": "a calculated one, made by putting other elements into a structure from the Materials Project or the Crystallography Open Database and relaxing it with the learned potential PET-OMat"}, "ground_state": {"method": "r²SCAN+U+rVV10", "program": "dft", "energy_above_hull_meV_per_atom": 30, "band_gap_eV": 2.71, "band_gap_with_spin_orbit_eV": 2.55, "magnetic_order": "antiferromagnetic"}, "notes_on_the_results": {"notes": ["The gap with spin–orbit coupling is HSE06's, less the 0.16 eV that the coupling takes from the gap in r²SCAN+U+rVV10 on this structure."]}, "run_times": {"this_property": ["HSE06 single point with band energies (14 atoms, 18 k-points, bands at 7 k-points, spin-polarised): 1.8 min on 16 vCPUs (AMD EPYC)."]}}